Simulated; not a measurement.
{"formula": "YAl3N4", "space_group": "Cm", "property": "point defect", "of": {"defect": "interstitial H"}, "method": {"name": "HSE06 supercell at one k-point, with the atoms relaxed from where r²SCAN left them after a search in PBEsol, and corrected for its size, with r²SCAN's changes of energy in a larger supercell of 144 atoms", "program": "VASP 6.6.1, with our DFT code for the band gap and the permittivities, and pydefect 0.10.1 for the correction", "known_error": "Hydrogen's levels were 0.09 eV from measured ones on average in eight semiconductors, though in wide gaps it came out deep where a shallow state is also seen; those tests had no larger supercell and no relaxation in the hybrid."}, "notes": ["Charges from +1 to −1 were calculated, in a supercell of 72 atoms whose images lie 9.8 Å apart. There, at one mean-value k-point, away from Γ, VASP relaxed 35 defect structures with PBEsol, and then, with r²SCAN, the best at each charge that the defect held. A relaxation stops, often at its first step in the second functional, once it is predicted to gain under 4 meV more in the first or 8 meV in the second, and that gain is counted. One that runs out of steps may have up to 50 meV left. The size correction (after Kumagai and Oba) uses a static permittivity of 9.6 to 11.5 by axis.", "Only its likeliest places were calculated, so a lower one may have been missed. Only the nearest neighbours are listed, so longer bonds may be left out.", "The remaining notes are on the crystal's structure and ground state.", "The gap in r²SCAN is typically 20 to 30% too narrow, by our tests."], "caution": "Some of these results are doubtful; see the notes after them.", "values": {"host_band_gap_eV": 3.74, "stable_charges": null, "transition_levels": [{"charges": "+1/-1", "above_valence_band_eV": null, "below_conduction_band_eV": null}]}, "structure": {"cell": {"a": 11.845, "b": 3.27, "c": 5.734, "beta": 118.32}, "sites": [["Y", "2a", 0, 0, 0], ["Al", "2a", 0.236, 0, 0.8851], ["Al", "2a", 0.4981, 0, 0.4855], ["Al", "2a", 0.7509, 0, 0.4139], ["N", "2a", 0.0531, 0, 0.6809], ["N", "2a", 0.3038, 0, 0.2897], ["N", "2a", 0.5733, 0, 0.2668], ["N", "2a", 0.7878, 0, 0.784]], "relaxed_in": "r²SCAN", "starting_structure": "an ordered model of a disordered alloy, made by putting other elements into a structure from the Materials Project or the Crystallography Open Database and relaxing it with the learned potential PET-OMat"}, "ground_state": {"method": "r²SCAN", "program": "our DFT code", "energy_above_hull_meV_per_atom": 276, "magnetic_order": "none"}, "notes_on_the_results": {"notes": ["VASP then relaxed the perfect cell and three of the defect's structures in HSE06, on the same lattice. The perfect cell's atoms moved by up to 0.01 Å, which gained 0.02 eV, and the defect's structures were given the same moves beforehand. The valence-band top is the perfect cell's highest level, moved by r²SCAN's step from its k-point to the true top. The gap of 3.74 eV is HSE06's by our DFT code on r²SCAN's structure, plus the 0.03 eV by which relaxing widened it at the cell's k-point.", "With r²SCAN, VASP also relaxed the states that are stable or nearly so in a larger supercell, of 144 atoms whose images lie 12.4 Å apart, and corrected them likewise. That changed their energies by −0.04 eV at +1 and 0.00 eV at −1. HSE06 wasn't run in that cell, and its energies at those charges are given the same changes.", "As the Fermi level rises through the gap, the defect's charge seems to go from +1 to −1. (+1/−1) isn't settled: at a charge of 0, the search for a trapped electron found only one that has at most a quarter of its orbital on any one atom, and whose depth this method can't give. Whatever that state's energy, the charges +1 and −1 cross 3.01 eV above the valence-band top and 0.73 eV below the conduction-band bottom, so the donor level is at least that deep. The charge of −1 may not be stable at all, since the state at a charge of 0 may lie lower.", "Counting from the valence-band top, the study from r²SCAN's energies, in HSE06's gap of 3.71 eV on r²SCAN's structure, has (+1/−1) unsettled at 2.99 eV.", "At a charge of +1, it has 1 N at 1.02 Å, and one Al atom has moved 1.0 Å away from it. At a charge of −1, it has 1 Al at 1.78 Å and 2 Y at 2.07 Å.", "The defect's own relaxation in HSE06 gained 0.01 eV at +1 and 0.01 eV at −1.", "From H₂ gas at 1000 K and 1 bar, whatever else that would form, H⁺ costs −1.80 eV with the Fermi level at the valence-band top.", "These further numbers aren't settled. A state at a charge of 0 isn't counted, since a carrier is held only weakly or loosely, and a distortion that wasn't calculated might trap it. If it is counted, then by HSE06's own states, at +1, 0 and −1, (+1/0) lies 0.71 eV inside the conduction band, and the uncounted state at a charge of 0 misses being stable by 1.44 eV.", "HSE06 often makes so wide a gap too narrow, by a few tenths of an eV or, in the widest, by over 2 eV, so levels may lie further from one edge or both than is given, and one just inside the true gap may be missed."]}, "run_times": {"this_property": ["Our DFT code, r²SCAN single point (8 atoms, 96 k-points): 4 s on 4 vCPUs (AMD EPYC).", "Our DFT code, HSE06 single point with band energies (8 atoms, 108 k-points, bands at 3 k-points): 39 s on 16 vCPUs (AMD EPYC).", "Our DFT code, r²SCAN single point with band energies (8 atoms, 225 k-points, bands at 4 k-points): 8 s on 4 vCPUs (AMD EPYC).", "Our DFT code, r²SCAN DFPT Γ-point phonons, permittivity and Born charges with their ground state (8 atoms, 96 k-points, further k-points of its own for the field's response): 10 s on 16 vCPUs (AMD EPYC).", "pydefect, finite-size charge corrections, 40 runs: 2 to 3 s each on 4 vCPUs, summing to 88 s.", "Its runs, timed or not, include those on the perfect crystal, and the semilocal search for the defect's structures."]}}